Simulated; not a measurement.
{"subject": "Diffusion of one Ga adatom on Cu(110)", "series": ["Adatoms on Cu(110), in which the adatom changes", "Ga adatoms on metals' fcc (110) faces, in which the substrate's metal changes"], "substrate": "The cell has Cu₈₄ and one adatom, in 10.07 × 10.68 Å at 90°, and is 23.1 Å high. It was cut from the fcc crystal (a = 3.561 Å in r²SCAN+rVV10), with close-packed rows along x, and its lowest 36 atoms are held. The clean slab was relaxed in each semilocal method, also from one random shake, which found nothing lower by over 0.02 eV. No other reconstruction was tried, whatever the real face does.", "method": {"r²SCAN+rVV10": "Plane-wave PAW in the DFT code, with a cutoff of 450 eV (the middle of a smooth one), 3 × 3 k-points centred on Γ, Gaussian smearing of 0.15 eV extrapolated to zero, and a dipole correction. Sites and saddles were run without spin, unless a test of each found a lower magnetic state. Each site and saddle is converged to 0.03 eV/Å on DFT's own forces, and each saddle's DFT curvature along its path is negative or nearly zero, unless a doubt says otherwise. Forces had an SCF tolerance of 1e-6 eV an atom, which is looser than the default. Each energy had the default, and the program's search for lower electronic states.", "PBEsol": "Converged in the same way at its own lattice constant (+0.1%), with a cutoff of 420 eV. Its points began at r²SCAN+rVV10's, and it had no search of its own for other sites or paths.", "RPBE": "Converged in the same way at its own lattice constant (+3.2%), with a cutoff of 420 eV. Its points began at r²SCAN+rVV10's, and it had no search of its own for other sites or paths.", "search": "The learned potential PET-MAD-S v1.6.0, corrected to this case's 19 r²SCAN+rVV10 points, proposed the structures. From 7 unlike places it found 1 site and traced 2 paths between sites, and 2 exchanges with one surface atom, of which DFT followed the lowest if it came within about 0.6 eV of the hops. Every energy here is DFT's, but which sites a saddle joins, and the stability of each point in other directions, rest on that corrected potential.", "left_out": "The energies have no zero-point or thermal part, and no spin–orbit coupling. The cell is neutral, and the surface has no defects but those named."}, "known_errors": ["Against 87 measured barriers on flat faces, mostly of metals, r²SCAN+rVV10's median error is 26% (0.08 eV), more often too high than too low, which misses our mark of 20%. Between cases that share an adatom or a substrate and differ by over 0.1 eV, it has the right order in 169 of 186 pairs, with a mean error of 47% of the mean difference. The measurements have errors too, and those of different laboratories sometimes differ severalfold. On the 67 that all three have, the median errors are 25% in r²SCAN+rVV10, 26% in PBEsol and 19% in RPBE.", "Against 26 measured adsorption energies of metal atoms, nearly all on metals, r²SCAN+rVV10's median error is 26% (0.53 eV; always guessing the measured median gives 15%), and it binds too strongly in 21. That misses our mark of 10%.", "A harder search from other starts, begun on another potential, was made for 24 random cases of this sort. It changed none of 31 barriers by over 0.03 eV, and 2 more had a value in only one of the searches. Rearranged structures are only met by chance, and it met one over 0.1 eV below the usual search's lowest in 1 of those cases. In one its lowest site was 1.6 eV (20%) higher.", "In 15 random cases on flat metals, two more layers with a finer k-mesh and more vacuum changed barriers by a mean of 0.01 eV (2% of their mean size) and at most 0.03 eV, and adsorption energies by a mean of 0.04 eV (1% or less of their mean size) and at most 0.14 eV. In 1 case the larger cell gave no barrier. In one more the two cells' lowest sites were unlike structures, 2.8 eV apart.", "In 11 random cases on flat metals, a wider cell changed barriers by a mean of 0.01 eV (3% of their mean size) and at most 0.07 eV, and adsorption energies by a mean of 0.04 eV (1% of their mean size) and at most 0.11 eV. In one more the two cells' lowest sites were unlike structures, 1.1 eV apart."], "meanings": "An adsorption energy is from the clean slab and the free atom, and is negative where the atom binds. A barrier for hopping is the highest saddle on the lowest route that was found from the adatom's lowest site to a copy of it, less that site's energy. A structure counts as rearranged, and not as a site, if an atom of the slab has left its place, or if the adatom lies over 2 Å below where it would touch the slab from above (by covalent radii). In an exchange the adatom takes a surface atom's place, and that atom becomes the adatom. Its barrier also counts from the lowest site.", "energies_eV": {"barrier for hopping, in the easiest direction": {"r²SCAN+rVV10": 0.261, "PBEsol": 0.258, "RPBE": 0.204}, "barrier for hopping, in any other direction": {"r²SCAN+rVV10": 0.899, "PBEsol": 0.896, "RPBE": 0.667}, "barrier for exchange with a surface atom": {"r²SCAN+rVV10": 0.307, "PBEsol": 0.306, "RPBE": 0.25}, "adsorption energy": {"r²SCAN+rVV10": -3.654, "PBEsol": -3.704, "RPBE": -2.763}}, "agreement_between_methods": ["The barrier for hopping spans 0.057 eV among these 3 methods, or 24% of their mean size.", "The adsorption energy spans 0.941 eV among these 3 methods, or 28% of their mean size.", "Of the easiest hop and exchange, the easiest hop is lower in r²SCAN+rVV10, PBEsol and RPBE.", "They agree on the sign of each energy that more than one of them gives."], "rates_per_second": {"about": "At 25, 100, 250 and 400 °C, for crossing one copy of that saddle from the site that its barrier counts from, by transition-state theory with no tunnelling or recrossing. Every method takes r²SCAN+rVV10's prefactors, which treat the adatom alone, on a held slab, as a quantum harmonic oscillator. The prefactors haven't been checked against measurements, and an error of 0.1 eV in a barrier changes a rate 49-fold at 25 °C and 5.6-fold at 400 °C.", "hopping, in the easiest direction": {"prefactor": "2.3e12, 2.3e12, 2.3e12, 2.3e12 (from vibrations of 2.5, 4.2 and 4.4 THz at the site, and 3.9 and 5.2 THz across the saddle)", "r²SCAN+rVV10": "8.8e7, 6.8e8, 6.9e9, 2.5e10", "PBEsol": "9.9e7, 7.4e8, 7.4e9, 2.6e10", "RPBE": "8.1e8, 4.0e9, 2.5e10, 6.7e10", "fastest_over_slowest": "9.2, 5.9, 3.5, 2.7"}, "hopping, in any other direction": {"prefactor": "3.9e12, 3.9e12, 3.8e12, 3.8e12 (from vibrations of 2.5, 4.2 and 4.4 THz at the site, and 2.6 and 4.6 THz across the saddle)", "r²SCAN+rVV10": "2.5e-3, 2.8e0, 8.4e3, 7.1e5", "PBEsol": "2.8e-3, 3.1e0, 9.0e3, 7.5e5", "RPBE": "2.1e1, 3.8e3, 1.4e6, 3.9e7", "fastest_over_slowest": "8.3e3, 1.4e3, 1.7e2, 55"}, "exchange with a surface atom": {"prefactor": "2.3e12, 2.3e12, 2.3e12, 2.3e12 (assumed to be that for hopping in the easiest direction, so these rates may be tenfold off or more)", "r²SCAN+rVV10": "1.5e7, 1.6e8, 2.5e9, 1.1e10", "PBEsol": "1.5e7, 1.7e8, 2.6e9, 1.2e10", "RPBE": "1.3e8, 9.5e8, 8.8e9, 3.0e10", "fastest_over_slowest": "9.2, 5.9, 3.5, 2.7"}}, "routes_in_r²SCAN+rVV10": {"barrier for hopping, in the easiest direction": "The route runs along the close-packed rows. On the corrected potential the route has 1 move, of 2.5 Å, and advances by (2.5, 0.0) Å.", "barrier for hopping, in any other direction": "The route runs across the close-packed rows. On the corrected potential the route has 1 move, of 3.6 Å, and advances by (0.0, 3.6) Å.", "barrier for exchange with a surface atom": "On the corrected potential the Cu atom that is pushed out ends 4.3 Å from where the adatom was, across the close-packed rows."}, "sites_and_saddles_in_r²SCAN+rVV10": {"lowest site": {"place": "a hollow of the trough", "nearest_neighbours_A": "1 Cu at 2.46, 4 Cu at 2.49", "height_over_the_clean_slab's_outermost_atom_A": 1.21, "most_displaced_atom_of_the_slab": "Cu, by 0.10 Å", "adatom's_Bader_charge_e": 0.17, "adatom's_Hirshfeld_moment_muB": 0.0, "change_in_the_work_function_eV": 0.1, "atoms_around_the_adatom_A": "Ga 0.00 0.00 0.00; Cu 0.00 0.00 -2.46; Cu -1.25 -1.80 -1.16; Cu 1.26 -1.80 -1.16; Cu -1.25 1.80 -1.16; Cu 1.26 1.80 -1.16; Cu -2.52 0.00 -2.34; Cu 2.52 0.00 -2.34"}, "saddle of the hop in the easiest direction": {"energy_over_the_lowest_site_eV": 0.261, "place": "a long bridge, in the trough", "nearest_neighbours_A": "2 Cu at 2.32, 2 Cu at 2.64", "height_over_the_clean_slab's_outermost_atom_A": 1.21, "most_displaced_atom_of_the_slab": "Cu, by 0.23 Å", "adatom's_Bader_charge_e": 0.23, "adatom's_Hirshfeld_moment_muB": 0.0, "change_in_the_work_function_eV": 0.06, "adatom's_rough_share_of_the_motion_along_the_path": 0.92, "atoms_around_the_adatom_A": "Ga 0.00 0.00 0.00; Cu 0.00 2.01 -1.17; Cu 0.00 -2.01 -1.17; Cu 1.25 0.00 -2.32; Cu -1.25 0.00 -2.32; Cu -2.49 1.80 -1.18; Cu 2.49 -1.80 -1.18; Cu -2.49 -1.80 -1.18; Cu 2.49 1.80 -1.18; Cu 0.00 -1.78 -3.63; Cu 0.00 1.78 -3.63"}, "saddle of the hop in another direction": {"energy_over_the_lowest_site_eV": 0.899, "place": "a short bridge, on a row", "nearest_neighbours_A": "2 Cu at 2.36", "height_over_the_clean_slab's_outermost_atom_A": 1.97, "most_displaced_atom_of_the_slab": "Cu, by 0.04 Å", "adatom's_Bader_charge_e": 0.31, "adatom's_Hirshfeld_moment_muB": 0.0, "change_in_the_work_function_eV": -0.14, "adatom's_rough_share_of_the_motion_along_the_path": 0.98, "atoms_around_the_adatom_A": "Ga 0.00 0.00 0.00; Cu -1.30 0.00 -1.98; Cu 1.30 0.00 -1.97; Cu 0.00 1.78 -3.11; Cu 0.00 -1.78 -3.11; Cu -3.77 0.00 -1.95; Cu 3.78 0.00 -1.95; Cu -1.26 3.55 -1.96; Cu 1.26 3.55 -1.96; Cu -1.26 -3.56 -1.96; Cu 1.26 -3.56 -1.96"}, "saddle of the exchange": {"energy_over_the_lowest_site_eV": 0.307, "nearest_neighbours_A": "1 Cu at 2.33, 1 Cu at 2.40, 1 Cu at 2.43, 1 Cu at 2.63, 1 Cu at 2.68", "height_over_the_clean_slab's_outermost_atom_A": 0.98, "most_displaced_atom_of_the_slab": "Cu, by 0.89 Å", "adatom's_Bader_charge_e": 0.19, "adatom's_Hirshfeld_moment_muB": 0.0, "change_in_the_work_function_eV": 0.06, "adatom's_rough_share_of_the_motion_along_the_path": 0.43, "atoms_around_the_adatom_A": "Ga 0.00 0.00 0.00; Cu -0.44 -2.23 -0.53; Cu -0.42 2.16 -0.96; Cu 0.89 0.36 -2.24; Cu 1.98 -1.45 -0.94; Cu -1.65 0.30 -2.09; Cu 2.08 2.07 -0.96; Cu -2.86 -1.50 -0.95; Cu -0.40 -1.47 -3.35; Cu -2.92 2.10 -0.97; Cu 3.37 0.30 -2.12; Cu 0.89 -3.28 -2.20; Cu -0.41 2.12 -3.42"}, "end of the exchange": {"nearest_neighbours_A": "1 Cu at 2.43, 1 Cu at 2.47, 1 Cu at 2.50, 1 Cu at 2.51, 1 Cu at 2.54, 1 Cu at 2.59, 1 Cu at 2.61, 1 Cu at 2.69", "height_over_the_clean_slab's_outermost_atom_A": 0.16, "most_displaced_atom_of_the_slab": "Cu, by 2.42 Å, with its neighbours 1 Cu at 2.33, 1 Ga at 2.43, 2 Cu at 2.44, 1 Cu at 2.45 Å", "place": "in the place of the atom that it pushed out", "adatom's_Bader_charge_e": 0.22, "adatom's_Hirshfeld_moment_muB": 0.0, "change_in_the_work_function_eV": -0.08, "atoms_around_the_adatom_A": "Ga 0.00 0.00 0.00; Cu -1.26 -1.87 0.92; Cu 1.25 1.70 -1.30; Cu -1.28 1.70 -1.31; Cu 2.50 -0.09 -0.15; Cu -2.54 -0.07 -0.12; Cu 1.24 -1.87 -1.28; Cu -0.02 -0.09 -2.61; Cu -1.29 -1.89 -1.41; Cu -0.02 3.49 -0.17; Cu 2.50 -0.10 -2.60; Cu -2.54 -0.08 -2.60; Cu -0.02 -3.69 -0.14"}}, "clean_surface": {"work_function_eV": {"r²SCAN+rVV10": 4.44, "PBEsol": 4.48, "RPBE": 4.18}, "top_layer's_d_band_centre_from_the_Fermi_level_eV": {"r²SCAN+rVV10": {"Cu": -2.43}}}, "free_atom": {"moment_muB": {"r²SCAN+rVV10": 1.0, "PBEsol": 1.0, "RPBE": 1.0}}, "run_times": ["r²SCAN+rVV10 relaxation of a bulk metal in the DFT code (1 atoms): 8 s on 8 vCPUs (AMD EPYC).", "r²SCAN+rVV10 relaxation of a clean slab (84 atoms): 425 s on 16 vCPUs (AMD EPYC).", "search for sites and paths on the learned potential PET-MAD-S v1.6.0 (85 atoms): 116 s on 8 vCPUs (Intel Xeon).", "r²SCAN+rVV10 single points that steer the search in the DFT code, 3 runs (85 atoms): 12 to 16 s each on one H100.", "search for sites and paths on the learned potential PET-MAD-S v1.6.0, corrected to the DFT points so far, 3 runs (85 atoms): 140 to 204 s each on 8 vCPUs (Intel Xeon).", "r²SCAN+rVV10 points that settle a minimum, and its search for lower states, in the DFT code, 2 runs (85 atoms): 37 to 39 s each on one H100.", "r²SCAN+rVV10 points that settle a saddle, and its search for lower states, in the DFT code, 4 runs (85 atoms): 47 to 56 s each on one H100.", "r²SCAN+rVV10 single point of a clean slab, with the search for lower states, in the DFT code (84 atoms): 434 s on 16 vCPUs (AMD EPYC).", "r²SCAN+rVV10 states of a free atom in the DFT code (1 atoms): 423 s on 8 vCPUs (Intel Xeon).", "r²SCAN+rVV10 single points for the adatom's vibrations in the DFT code, 3 runs (85 atoms): 22 s each on one H100.", "PBEsol relaxation of a bulk metal in the DFT code (1 atoms): 7 s on 8 vCPUs (AMD EPYC).", "PBEsol relaxation of a clean slab, 2 runs (84 atoms): 30 to 245 s each on 16 vCPUs (AMD EPYC).", "PBEsol single point of a clean slab, with the search for lower states, in the DFT code (84 atoms): 241 s on 16 vCPUs (AMD EPYC).", "PBEsol states of a free atom in the DFT code (1 atoms): 41 s on 8 vCPUs (AMD EPYC).", "PBEsol points that settle a minimum, and its search for lower states, in the DFT code (85 atoms): 37 s on one H100.", "PBEsol points that settle a saddle, and its search for lower states, in the DFT code, 4 runs (85 atoms): 31 to 41 s each on one H100.", "RPBE relaxation of a bulk metal in the DFT code (1 atoms): 6 s on 8 vCPUs (AMD EPYC).", "RPBE relaxation of a clean slab, 2 runs (84 atoms): 29 to 254 s each on 16 vCPUs (AMD EPYC).", "RPBE single point of a clean slab, with the search for lower states, in the DFT code (84 atoms): 245 s on 16 vCPUs (AMD EPYC).", "RPBE states of a free atom in the DFT code (1 atoms): 42 s on 8 vCPUs (AMD EPYC).", "RPBE points that settle a minimum, and its search for lower states, in the DFT code (85 atoms): 28 s on one H100.", "RPBE points that settle a saddle, and its search for lower states, in the DFT code, 4 runs (85 atoms): 32 to 55 s each on one H100."]}